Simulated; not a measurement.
{"formula": "TiNiPd6", "space_group": "P4/mmm", "property": "electric field gradients and quadrupole couplings", "method": {"name": "r²SCAN", "program": "our DFT code", "known_error": "In our tests on 74 crystals, none a known magnet or with a U, 83 quadrupole couplings lay typically 10% from the measured ones, but small ones can be far off, and in four salts with nearly degenerate d orbitals Fe's Mössbauer splittings were mostly 1.6 to 3 times too large."}, "notes": ["The gradients are for atoms at rest. Vzz is the tensor's principal value of largest size. A coupling is the size of eQVzz/h, for the isotope's tabulated quadrupole moment Q (Stone, IAEA, INDC(NDS)-0833, 2021). A site's number counts its element's sites in the structure's order.", "The gradient at Ni is less sure than the known error says. In our repeats of gradients over 0.3 × 10²¹ V/m² that passed our other checks, our DFT code's and VASP's sizes differed by over a quarter at 17 of 48 sites of Ni and 12 of 44 of Ir, against 4% of all others.", "The gradients are those of the magnetic state, whose order, uneven filling of the orbitals or slight distortion can give a site a gradient or an asymmetry that the structure's symmetry forbids. Where it makes a site's atoms differ, the largest is given. An NQR line leaves out the hyperfine field of that order, which would split it.", "The remaining notes are on the crystal's structure and ground state.", "A non-collinear magnetic order, of which none was calculated, may be lower.", "r²SCAN can give a metal moments that are too large, or that the real one lacks, and can choose the wrong order."], "caution": "Some of these results are doubtful; see the notes after them.", "values": {"sites": {"Ti": {"Vzz_1e21_V_per_m2": -1.38, "asymmetry": 0.0, "Vzz_axis": "along c", "isotope": "49Ti", "quadrupole_coupling_size_MHz": 8.22, "highest_NQR_line_MHz": 1.76}, "Ni": {"Vzz_1e21_V_per_m2": 2.01, "asymmetry": 0.0, "isotope": "61Ni", "quadrupole_coupling_size_MHz": 7.87, "highest_NQR_line_MHz": 3.94}, "Pd1": {"Vzz_1e21_V_per_m2": 7.79, "asymmetry": 0.53, "isotope": "105Pd", "quadrupole_coupling_size_MHz": 124, "highest_NQR_line_MHz": 35.5}, "Pd2": {"Vzz_1e21_V_per_m2": -5.3, "asymmetry": 0.25, "isotope": "105Pd", "quadrupole_coupling_size_MHz": 84.6, "highest_NQR_line_MHz": 25.1}}}, "structure": {"cell": {"a": 5.478, "c": 3.858}, "sites": [["Ti", "1a", 0, 0, 0], ["Ni", "1c", 0.5, 0.5, 0], ["Pd", "2f", 0, 0.5, 0], ["Pd", "4k", 0.2497, 0.2497, 0.5]], "relaxed_in": "r²SCAN", "starting_structure": "a calculated one from the Alexandria database"}, "ground_state": {"method": "r²SCAN", "program": "our DFT code", "energy_above_hull_meV_per_atom": 42, "magnetic_order": "antiferromagnetic"}, "notes_on_the_results": {"notes": ["The gradient at Pd1 and Pd2 is what is left of large parts that cancel. In our repeats of gradients over 0.3 × 10²¹ V/m² that passed our other checks, our DFT code's and VASP's sizes differed by over a quarter at 3 of 36 sites of Pd and 12 of 55 of Pt.", "At Ni, Pd1 and Pd2, a coarser mesh of k-points may change the gradient by up to a quarter, or by 0.04 × 10²¹ V/m² where it is small."]}, "run_times": {"this_property": ["Our DFT code, r²SCAN single point with electric field gradients, 2 runs (16 atoms, spin-polarised): 39 s (400 k-points) and 62 s (792 k-points) on 16 vCPUs (AMD EPYC)."]}}